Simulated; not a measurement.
{"formula": "RbYbS2", "space_group": "R-3m", "property": "magnetic moments under pressure", "method": {"name": "r²SCAN+rVV10, from cells of slightly less and more volume with the shape and atoms relaxed, at 0 K", "program": "dft", "known_error": "In our tests of r²SCAN on three strongly magnetic metals, the net moment's fall with pressure was within 12% of the measured one in two of them, but three times too small in YFe₂, and in 29 crystals whose d ln m/d ln V was 1 or more, another meta-GGA found no magnetic order in half, and typically differed by a factor of two in the rest."}, "notes": ["The values leave out spin–orbit coupling.", "The remaining notes are on the crystal's structure and ground state.", "r²SCAN binds trivalent Yb too weakly, by about 0.6 eV for each Yb atom beyond its usual error, and divalent YbCl₂ by 0.4, in our tests against measurement. It also puts Yb's filled 4f levels too high, which narrows the gap of a compound of divalent Yb or closes it.", "r²SCAN+rVV10 can give a metal moments that are too large, or that the real one lacks, and can choose the wrong order."], "caution": "The crystal's structure or ground state is in some doubt; see the notes after the results.", "values": {"log_moment_slope_with_log_volume": -0.12, "hydrostatic_bulk_modulus_GPa": 46.6}, "structure": {"cell": {"a": 4.018, "c": 22.567}, "sites": [["Rb", "3a", 0, 0, 0], ["Yb", "3b", 0, 0, 0.5], ["S", "6c", 0, 0, 0.2298]], "relaxed_in": "r²SCAN+rVV10", "starting_structure": "a measured one from the Crystallography Open Database"}, "ground_state": {"method": "r²SCAN+rVV10", "program": "dft", "energy_above_hull_meV_per_atom": 1, "magnetic_order": "antiferromagnetic"}, "notes_on_the_results": {"notes": ["With 2% less and more volume (steps of 0.02 in ln V), and the shape and atoms relaxed, in the same magnetic order, the pressure changes by +0.98 and −0.89 GPa, which is a bulk modulus of 46.6 GPa. Each 1% of volume changes a by 0.34% and c by 0.33%.", "The integral of the spin density's size, which is 0.23 μB per atom, changes by +0.24% when squeezed and by −0.24% when stretched, so d ln m/d ln V is −0.12.", "The remaining notes are on the crystal's structure and ground state.", "With an open 4f shell on Yb, the crystal may really have a gap: in our tests r²SCAN left none in NaYbS₂, to which HSE06 gave 2.2 eV."]}, "run_times": {"this_property": ["r²SCAN+rVV10 relaxation in a fixed cell, 7 runs (16 atoms, 210 k-points, spin-polarised): from 2.6 min (2 steps) to 5.8 min (4 steps) on 16 vCPUs (AMD EPYC), summing to 29 min."]}}